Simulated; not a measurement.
{"material": "amorphous SiO₂/largely crystalline HfO₂ with an oxide layer of 75% Sc and 25% Ge", "family": "dipole layers between amorphous silica and largely crystalline hafnia", "design": {"dopant": "Ge", "codopant": "Sc", "share": 75}, "added_cations_1e14_per_cm2": {"Ge": 1.81, "Sc": 5.44}, "method": "Learned potentials made this structure. NEP89 quenched the two films, and PET-MAD relaxed them, and then, with every mass set to 25 u, melted the middle of the stack at 5000 K, held it at 3200 K for 4.5 ps, cooled it to 1400 K in 9 ps and then to 100 K, and relaxed it. r²SCAN at 500 eV (PAW, Γ point, dipole correction) then relaxed it for up to 12 steps, towards 0.12 eV/Å. Atoms tagged 0 stayed where the potentials put them, and those tagged 2 moved as one body. The undoped stacks' and crystalline oxides' values were calculated beforehand in the DFT code, with the same PAW files. A threshold shift is the vacuum step of a blank, which is the same stack with a layer of HfO₂, less this stack's.", "check_against_measurements": "This method missed its check: for six elements, differences between mean shifts were 0.32 V off, where 0.25 was allowed and predicting no change gives 0.44. That supports a large change's direction, and not its size. The other quantities are unchecked. No measured shift was compared for Ge. Measured with Sc alone, in other stacks: −0.05 V for a whole film of its oxide, with fixed charge taken out (Adachi et al., ECS Transactions 11(4), 157, 2007).", "limits": "There is no silicon channel, gate metal or fixed charge, and the layer was put at the interface by hand. The potentials have no explicit long-range electrostatics. PET-MAD's energies favour large dipoles more than r²SCAN's do, so it probably exaggerates differences between layers. The slab's free faces can set its gap. The melt's height is fixed by an assumed volume for each oxide, which the added thickness mostly repeats.", "note": "This is one small glass. Its step scatters from glass to glass by 0.6 to 1.2 V, depending on the layer, so only the mean of many is a prediction. A state's shares are as the DFT code divides it among the atoms, and another division would give other shares.", "zero_of_the_shifts": "The blank only adds HfO₂ to HfO₂, which should shift nothing, yet its vacuum step lies 0.26 ± 0.05 V from that of the stack with no layer, for an unknown cause. So the zero of these shifts is unsure by about that much, and those from the blank were mostly more negative than the measured ones. This layer's mean shift is negative from the blank and positive from the stack with no layer, so the calculation doesn't show which way it moves a threshold.", "threshold_shift_of_all_cells_V": {"mean": -0.05, "standard_error": 0.074, "cells": 128, "mean_from_the_stack_with_no_layer": 0.215}, "r2SCAN": {"vacuum_step_hafnia_less_silica_eV": -1.801, "slab_gap_eV": 3.838, "highest_filled_state_shares": {"O": 0.95, "Si": 0.03, "Hf": 0.0, "Ge": 0.0, "Sc": 0.02}, "lowest_empty_state_shares": {"O": 0.4, "Si": 0.0, "Hf": 0.59, "Ge": 0.0, "Sc": 0.01}, "threshold_shift_V": 0.699, "largest_force_left_eV_per_angstrom": 0.08, "dopants": {"Ge": {"effective_coordination_number": 3.96, "oxygen_bond_angstrom": 1.767, "share_of_its_oxygens_on_Si": 0.38, "share_of_its_oxygens_on_Hf": 0.38}, "Sc": {"effective_coordination_number": 4.7, "oxygen_bond_angstrom": 2.071, "share_of_its_oxygens_on_Si": 0.46, "share_of_its_oxygens_on_Hf": 0.58}}, "Si_O_Si_bridges": 40, "oxygens_on_one_Si": 17, "O_O_bonds": 0}, "structure_from_the_learned_potentials": {"cell_angstrom": [10.5, 10.5, 29.0], "elements": "O Si O Si O O Si Si O Si O Si O O O O Si O O O O Si Si O O O Si O O O O O Si O O O O Si O O O O Si O O Si Si Si O O O Si O O Si O O O O O O Si Si O O O O O Si Si Si Si O O O O O Hf O Hf O Hf O O O O Hf O O O Hf O O O Hf Hf O O O O O Hf O O O Hf O O O O O Hf Hf Hf Hf Hf Hf O O Hf O O O O Hf Hf O Hf O O Hf O Hf O O O O Hf Hf Hf O O O O O Ge O Sc Sc Sc O Sc O Ge O O O O O O O Sc O Sc O", "tags": "110001111000001110101000011001101010100010010100000011001001111111111100121211121111221212211211111221221222122112122122212212122222111122121211111111111111111111111", "positions_angstrom": [[8.926, 9.163, 11.472], [7.352, 3.757, 10.811], [5.775, 4.204, 5.658], [0.482, 7.724, 6.302], [7.397, 4.171, 7.668], [2.956, 3.463, 9.979], [5.991, 0.279, 11.35], [4.008, 8.734, 12.474], [6.886, 3.445, 12.312], [7.151, 4.893, 6.221], [1.87, 5.605, 8.537], [2.647, 4.184, 8.547], [4.549, 8.046, 6.559], [10.038, 4.964, 7.533], [7.016, 2.572, 9.761], [6.768, 5.089, 10.216], [6.411, 6.617, 9.917], [0.224, 9.252, 5.757], [7.748, 7.556, 9.611], [6.677, 8.81, 7.672], [2.546, 0.573, 9.98], [1.114, 0.074, 6.21], [10.056, 5.0, 5.902], [2.691, 8.866, 8.462], [0.391, 0.531, 7.578], [1.91, 6.281, 13.778], [3.433, 6.575, 14.497], [0.072, 7.45, 7.877], [1.223, 1.496, 5.428], [10.184, 6.062, 10.017], [0.535, 8.526, 14.427], [8.544, 4.627, 5.397], [2.37, 9.443, 9.942], [0.797, 4.043, 5.421], [2.838, 7.922, 15.389], [3.434, 2.932, 5.713], [6.657, 10.076, 10.006], [5.918, 7.465, 7.19], [4.088, 4.281, 7.812], [10.306, 6.548, 5.419], [2.923, 9.625, 13.36], [8.363, 1.619, 7.763], [0.286, 5.98, 8.558], [0.348, 0.4, 12.229], [2.669, 10.062, 6.263], [7.222, 3.15, 15.972], [9.507, 0.617, 8.385], [7.537, 9.067, 9.018], [5.611, 6.534, 8.483], [2.092, 7.518, 6.25], [8.942, 9.605, 8.49], [4.738, 3.371, 6.615], [8.989, 3.902, 10.844], [9.836, 0.908, 10.002], [7.131, 2.637, 8.153], [1.788, 3.089, 7.675], [9.202, 6.236, 12.426], [5.706, 2.26, 7.386], [6.842, 6.506, 6.253], [7.118, 7.323, 16.953], [6.007, 7.24, 11.324], [10.199, 10.033, 11.067], [7.597, 2.209, 13.145], [4.27, 7.372, 13.313], [4.358, 6.166, 15.897], [3.329, 8.651, 10.994], [7.158, 0.896, 12.293], [0.813, 9.14, 10.28], [2.073, 9.132, 14.632], [9.879, 5.214, 11.341], [1.808, 2.898, 6.037], [3.081, 8.616, 6.897], [0.182, 10.027, 18.136], [1.977, 9.07, 23.599], [7.013, 2.217, 14.653], [5.477, 9.067, 23.595], [10.37, 1.739, 16.86], [0.106, 8.71, 16.494], [1.941, 9.331, 20.068], [3.728, 2.67, 23.161], [7.272, 2.123, 17.263], [3.819, 8.993, 19.484], [9.716, 6.846, 16.06], [0.055, 4.618, 17.804], [3.73, 4.14, 21.77], [7.229, 4.138, 21.779], [3.691, 3.557, 19.547], [1.986, 6.626, 23.543], [3.674, 10.363, 18.05], [0.227, 4.142, 21.782], [7.227, 2.665, 23.165], [5.425, 2.322, 19.124], [0.212, 4.546, 14.405], [8.977, 6.626, 23.55], [5.529, 6.079, 17.52], [0.272, 3.638, 19.57], [5.449, 9.937, 20.032], [9.006, 2.401, 19.313], [5.956, 4.139, 16.092], [1.981, 3.818, 23.591], [7.231, 1.413, 21.579], [8.997, 0.763, 18.089], [3.736, 6.668, 21.584], [0.22, 1.416, 21.584], [2.026, 3.104, 15.758], [5.48, 5.257, 22.067], [0.225, 9.388, 21.785], [7.23, 6.666, 21.588], [9.025, 10.095, 19.996], [3.726, 9.388, 21.778], [8.975, 3.817, 23.599], [9.038, 6.156, 17.941], [3.948, 3.879, 15.946], [3.729, 7.919, 23.171], [5.49, 0.707, 17.555], [0.227, 7.921, 23.178], [8.977, 5.258, 22.074], [2.027, 2.442, 18.809], [5.479, 1.374, 23.531], [7.228, 7.918, 23.175], [3.726, 1.413, 21.579], [5.461, 4.713, 20.014], [7.23, 9.385, 21.78], [5.479, 6.624, 23.544], [0.003, 3.56, 16.102], [0.226, 2.67, 23.169], [4.203, 1.921, 16.509], [5.478, 0.002, 22.062], [0.229, 6.668, 21.593], [8.975, 9.069, 23.603], [1.976, 0.005, 22.068], [5.475, 3.816, 23.591], [0.069, 8.682, 19.667], [5.964, 9.881, 16.081], [4.858, 7.481, 18.733], [8.716, 7.614, 19.269], [1.976, 1.378, 23.535], [8.976, 0.005, 22.068], [7.088, 3.497, 19.478], [1.98, 5.258, 22.069], [1.974, 4.698, 20.038], [8.974, 1.375, 23.542], [9.166, 4.941, 19.929], [7.263, 5.031, 18.185], [0.46, 7.47, 18.124], [7.278, 8.756, 15.829], [8.807, 9.579, 16.381], [7.26, 8.937, 19.681], [10.418, 6.532, 14.157], [0.027, 2.251, 11.755], [1.684, 10.168, 15.843], [1.918, 4.201, 13.403], [4.856, 1.428, 11.082], [3.183, 1.941, 10.882], [0.684, 4.401, 11.794], [3.707, 4.768, 14.129], [7.571, 8.172, 14.222], [3.921, 4.583, 17.861], [9.186, 2.378, 13.16], [8.563, 4.014, 15.946], [2.234, 2.386, 12.286], [2.192, 1.268, 17.073], [5.372, 9.611, 12.308], [7.691, 7.867, 12.292], [7.214, 10.332, 18.307]]}, "structure_after_r2SCAN": {"cell_angstrom": [10.5, 10.5, 29.0], "elements": "O Si O Si O O Si Si O Si O Si O O O O Si O O O O Si Si O O O Si O O O O O Si O O O O Si O O O O Si O O Si Si Si O O O Si O O Si O O O O O O Si Si O O O O O Si Si Si Si O O O O O Hf O Hf O Hf O O O O Hf O O O Hf O O O Hf Hf O O O O O Hf O O O Hf O O O O O Hf Hf Hf Hf Hf Hf O O Hf O O O O Hf Hf O Hf O O Hf O Hf O O O O Hf Hf Hf O O O O O Ge O Sc Sc Sc O Sc O Ge O O O O O O O Sc O Sc O", "tags": "110001111000001110101000011001101010100010010100000011001001111111111100121211121111221212211211111221221222122112122122212212122222111122121211111111111111111111111", "positions_angstrom": [[8.937, 9.151, 11.426], [7.336, 3.751, 10.809], [5.775, 4.204, 5.658], [0.482, 7.724, 6.302], [7.397, 4.171, 7.668], [2.97, 3.453, 9.971], [6.022, 0.287, 11.326], [4.099, 8.705, 12.43], [6.888, 3.429, 12.314], [7.151, 4.893, 6.221], [1.87, 5.605, 8.537], [2.647, 4.184, 8.547], [4.549, 8.046, 6.559], [10.038, 4.964, 7.533], [6.988, 2.576, 9.755], [6.769, 5.103, 10.248], [6.398, 6.619, 9.911], [0.224, 9.252, 5.757], [7.738, 7.557, 9.623], [6.677, 8.81, 7.672], [2.566, 0.56, 9.964], [1.114, 0.074, 6.21], [10.056, 5.0, 5.902], [2.691, 8.866, 8.462], [0.391, 0.531, 7.578], [1.983, 6.292, 13.618], [3.481, 6.55, 14.437], [0.072, 7.45, 7.877], [1.223, 1.496, 5.428], [10.143, 6.063, 9.994], [0.565, 8.511, 14.288], [8.544, 4.627, 5.397], [2.403, 9.428, 9.947], [0.797, 4.043, 5.421], [2.821, 7.878, 15.318], [3.434, 2.932, 5.713], [6.657, 10.091, 9.971], [5.918, 7.465, 7.19], [4.088, 4.281, 7.812], [10.306, 6.548, 5.419], [2.997, 9.6, 13.294], [8.363, 1.619, 7.763], [0.286, 5.98, 8.558], [0.35, 0.38, 12.236], [2.669, 10.062, 6.263], [7.22, 3.094, 15.877], [9.507, 0.617, 8.385], [7.537, 9.067, 9.018], [5.611, 6.534, 8.483], [2.092, 7.518, 6.25], [8.942, 9.605, 8.49], [4.738, 3.371, 6.615], [8.971, 3.87, 10.821], [9.864, 0.894, 9.999], [7.131, 2.637, 8.153], [1.788, 3.089, 7.675], [9.196, 6.199, 12.387], [5.706, 2.26, 7.386], [6.842, 6.506, 6.253], [7.147, 7.268, 16.864], [5.956, 7.266, 11.29], [10.223, 10.014, 11.061], [7.616, 2.185, 13.119], [4.36, 7.368, 13.304], [4.377, 6.14, 15.855], [3.409, 8.641, 10.952], [7.23, 0.901, 12.208], [0.857, 9.113, 10.315], [2.104, 9.099, 14.527], [9.862, 5.184, 11.296], [1.808, 2.898, 6.037], [3.081, 8.616, 6.897], [0.217, 10.001, 17.994], [1.999, 9.129, 23.405], [6.971, 2.11, 14.6], [5.499, 9.127, 23.401], [10.386, 1.696, 16.728], [0.119, 8.696, 16.353], [1.963, 9.277, 19.923], [3.75, 2.73, 22.967], [7.28, 2.122, 17.212], [3.839, 8.951, 19.355], [9.747, 6.831, 15.92], [0.061, 4.571, 17.624], [3.752, 4.199, 21.576], [7.251, 4.198, 21.586], [3.697, 3.532, 19.423], [2.008, 6.686, 23.35], [3.643, 10.307, 17.918], [0.249, 4.202, 21.589], [7.249, 2.725, 22.972], [5.422, 2.31, 19.035], [0.311, 4.543, 14.29], [8.999, 6.685, 23.357], [5.565, 5.995, 17.48], [0.304, 3.642, 19.402], [5.448, 9.998, 19.826], [9.035, 2.412, 19.185], [5.96, 4.084, 16.013], [2.003, 3.878, 23.397], [7.253, 1.473, 21.386], [9.028, 0.738, 17.956], [3.758, 6.728, 21.391], [0.242, 1.476, 21.391], [2.054, 3.018, 15.659], [5.502, 5.317, 21.874], [0.247, 9.448, 21.592], [7.252, 6.726, 21.395], [9.044, 10.103, 19.834], [3.748, 9.448, 21.585], [8.997, 3.877, 23.405], [9.079, 6.151, 17.812], [3.951, 3.846, 15.861], [3.751, 7.979, 22.978], [5.474, 0.636, 17.494], [0.249, 7.981, 22.985], [8.999, 5.318, 21.881], [2.036, 2.425, 18.707], [5.5, 1.434, 23.337], [7.249, 7.978, 22.981], [3.748, 1.473, 21.386], [5.492, 4.766, 19.793], [7.251, 9.445, 21.587], [5.501, 6.684, 23.351], [0.014, 3.505, 15.937], [0.248, 2.73, 22.975], [4.227, 1.882, 16.446], [5.5, 0.061, 21.868], [0.251, 6.728, 21.4], [8.997, 9.129, 23.409], [1.998, 0.065, 21.874], [5.497, 3.876, 23.398], [0.084, 8.667, 19.515], [5.938, 9.81, 16.023], [4.975, 7.49, 18.645], [8.735, 7.625, 19.13], [1.998, 1.438, 23.342], [8.998, 0.065, 21.875], [7.111, 3.431, 19.304], [2.002, 5.318, 21.875], [1.997, 4.722, 19.868], [8.995, 1.435, 23.348], [9.245, 5.006, 19.761], [7.35, 4.958, 18.028], [0.475, 7.436, 17.994], [7.272, 8.711, 15.759], [8.813, 9.55, 16.262], [7.255, 8.906, 19.514], [10.477, 6.518, 14.043], [0.037, 2.226, 11.75], [1.694, 10.145, 15.716], [1.988, 4.232, 13.252], [4.871, 1.424, 11.087], [3.202, 1.923, 10.858], [0.686, 4.376, 11.693], [3.751, 4.764, 14.062], [7.558, 8.153, 14.146], [3.903, 4.552, 17.749], [9.202, 2.381, 13.172], [8.578, 3.911, 15.731], [2.252, 2.364, 12.258], [2.218, 1.236, 16.937], [5.448, 9.613, 12.297], [7.682, 7.863, 12.236], [7.251, 10.307, 18.166]]}, "run_times": ["melt and quench of 2 cells with the learned potential PET-MAD, 64 runs (165 atoms): 1,991 to 5,880 s each on 4 vCPUs (AMD EPYC, Intel Xeon).", "r²SCAN relaxation, 128 runs (165 atoms): 129 to 1,307 s each on 16 vCPUs (AMD EPYC, Intel Xeon).", "HSE06 single point, 4 runs (165 atoms): 437 to 1,139 s each on 16 vCPUs (AMD EPYC, Intel Xeon)."]}